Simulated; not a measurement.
{"material": "amorphous Al₀.₇Y₀.₃O₁.₅ on SiGe", "family": "amorphous insulators on silicon, germanium and other cubic channels", "design": {"channel": "SiGe", "host": "Al", "guest": "Y", "share": 0.3, "nitrogen": 0}, "what": "one cell of amorphous Al₀.₇Y₀.₃O₁.₅", "formula": "Al32Y14O69", "method": "Quenched from the melt with the learned potential PET-MAD, which also gave the vibrations, and relaxed with its cell in r²SCAN (our DFT code). The gap with vibrations is from one snapshot, so its difference from the gap at rest is noisy. A gap is at Γ. It passes over one filled level for every 20 anions, and up to as many empty ones that are spread over fewer than ten atoms. Our DFT code is version 0.2.0, and VASP is version 6.6.1, in our patched build r10. PET-MAD gives forces in two ways, as the gradient of its energy and by a quicker direct prediction, which needn't agree with it. This cell was quenched with the gradient, and the glasses in the method's own check against measurements with the direct forces. The optical permittivity is from r²SCAN in VASP.", "check_against_measurements": {"summary": "This method failed its check, against internal photoemission from one group on 12 channels and photoemission from seven groups on silicon. Between channels, a change in the insulator's conduction edge over the channel's valence edge was 0.68 eV off (root mean square), where 0.5 was allowed and predicting no change gives 0.70. A change of insulator was 0.69 eV off for electrons, against 0.64, and 0.87 for holes, against 0.92. Without silica, both were about twice as far off as predicting no change. Against internal photoemission, the conduction edges of insulators other than silica lay 0.5 eV too low on silicon, on average, and 0.5 eV too high on germanium. Barriers for holes were 0.7 eV too high on average, and Al₂O₃'s and HfO₂'s on silicon 0.9 to 2.3 eV too high. Nine of the alloy channels weren't compared, SiGe among them. The channel's gap, which the barrier for electrons subtracts, is unchecked, as are the density, the permittivity and the bonds.", "properties": {}}, "caveats": ["By our own rule, a cell is partly crystallised if its cations' strongest Bragg peak is over half a perfect crystal's. Glassy ones have 0.15 to 0.4 of it, and some lie between.", "The hybrid's gaps of these glasses can miss those of real films by about 2 eV either way. Silica's is 9.9 eV against a measured 8.9 (Afanas'ev and Stesmans, 2000)."], "quench_ps": 13.8, "partly_crystallised": false, "density_g_cm3": 3.894, "optical_permittivity_zz": 3.132, "gap_ev": {"r2scan": 4.441, "hse06": 5.486, "dielectric_dependent_pbe0": 6.9, "dielectric_dependent_pbe0_with_vibrations": 6.631}, "cations": {"Al": {"anions_around": 4.531, "median_bond_angstrom": 1.807}, "Y": {"anions_around": 7.357, "median_bond_angstrom": 2.346}}, "largest_force_left_ev_angstrom": 0.031, "structure_from_learned_potential": {"lattice_angstrom": [[11.121, 0.0, 0.0], [0.0, 11.121, 0.0], [0.0, 0.0, 11.121]], "sites_fractional": [["O", 0.5732, 0.7582, 0.8535], ["O", 0.183, 0.5591, 0.5468], ["O", 0.1832, 0.981, 0.1104], ["O", 0.7342, 0.5735, 0.7499], ["Al", 0.145, 0.9936, 0.4832], ["O", 0.7069, 0.3294, 0.8672], ["O", 0.5966, 0.2499, 0.1767], ["Al", 0.7338, 0.333, 0.2182], ["Y", 0.1391, 0.343, 0.9821], ["Al", 0.2798, 0.772, 0.35], ["O", 0.0193, 0.7021, 0.0904], ["Al", 0.5329, 0.0516, 0.7792], ["Al", 0.1364, 0.5927, 0.1466], ["O", 0.6899, 0.3595, 0.3792], ["Al", 0.8409, 0.3807, 0.9403], ["O", 0.7347, 0.7096, 0.3243], ["Al", 0.9586, 0.2616, 0.7084], ["Y", 0.6124, 0.5341, 0.3496], ["Al", 0.6961, 0.2853, 0.714], ["Al", 0.2328, 0.7063, 0.6081], ["O", 0.2059, 0.6519, 0.2836], ["O", 0.4953, 0.1752, 0.8908], ["O", 0.3594, 0.8038, 0.6834], ["O", 0.9873, 0.7752, 0.8648], ["Al", 0.9559, 0.648, 0.948], ["Al", 0.2639, 0.9436, 0.7021], ["O", 0.8732, 0.7292, 0.5898], ["O", 0.7716, 0.7828, 0.0476], ["O", 0.0027, 0.5144, 0.2155], ["O", 0.1519, 0.9581, 0.8255], ["O", 0.2568, 0.6755, 0.05], ["Al", 0.8717, 0.0149, 0.4285], ["O", 0.9013, 0.0002, 0.2749], ["Y", 0.303, 0.5091, 0.3879], ["Y", 0.6541, 0.1704, 0.0038], ["O", 0.1532, 0.3765, 0.3928], ["Y", 0.4161, 0.3589, 0.8334], ["Al", 0.1207, 0.5333, 0.7831], ["O", 0.7832, 0.8766, 0.7849], ["O", 0.9604, 0.3288, 0.853], ["O", 0.4934, 0.5485, 0.7696], ["O", 0.6013, 0.7249, 0.5933], ["O", 0.2249, 0.0689, 0.5976], ["O", 0.6333, 0.1442, 0.6942], ["Al", 0.8205, 0.3029, 0.4542], ["Y", 0.6171, 0.0537, 0.5046], ["O", 0.2015, 0.9037, 0.3625], ["O", 0.9936, 0.9882, 0.5161], ["O", 0.9946, 0.5155, 0.6749], ["O", 0.8008, 0.0269, 0.0402], ["Y", 0.9475, 0.1399, 0.1445], ["Y", 0.3205, 0.0843, 0.9548], ["Al", 0.6475, 0.8165, 0.729], ["Y", 0.1498, 0.8327, 0.9908], ["O", 0.7099, 0.4885, 0.1823], ["Y", 0.8454, 0.6266, 0.1765], ["O", 0.9635, 0.1043, 0.7415], ["O", 0.386, 0.0614, 0.2372], ["O", 0.363, 0.3037, 0.2636], ["O", 0.2407, 0.4389, 0.8249], ["Al", 0.228, 0.217, 0.6581], ["Al", 0.2344, 0.0135, 0.2515], ["O", 0.2036, 0.1967, 0.815], ["Al", 0.0728, 0.4399, 0.541], ["O", 0.5613, 0.9082, 0.1307], ["O", 0.3216, 0.2741, 0.0216], ["O", 0.0917, 0.2988, 0.6225], ["O", 0.0886, 0.2795, 0.1927], ["O", 0.7573, 0.9029, 0.4577], ["O", 0.3579, 0.299, 0.634], ["O", 0.4991, 0.6916, 0.039], ["O", 0.3635, 0.874, 0.952], ["O", 0.8147, 0.289, 0.0705], ["Al", 0.4936, 0.1836, 0.2851], ["Al", 0.4655, 0.8166, 0.5616], ["Al", 0.8496, 0.5772, 0.6384], ["Al", 0.2094, 0.2622, 0.2947], ["O", 0.1584, 0.852, 0.5981], ["O", 0.4797, 0.9082, 0.4345], ["Al", 0.0791, 0.1002, 0.8446], ["Y", 0.738, 0.9083, 0.2177], ["O", 0.4799, 0.4482, 0.0014], ["Al", 0.3779, 0.3982, 0.1196], ["O", 0.1964, 0.67, 0.7613], ["Al", 0.7503, 0.7408, 0.4851], ["O", 0.1741, 0.1199, 0.354], ["O", 0.795, 0.1443, 0.47], ["O", 0.8763, 0.2804, 0.288], ["Al", 0.4827, 0.9351, 0.2707], ["Y", 0.3713, 0.6802, 0.8577], ["O", 0.7288, 0.5642, 0.5224], ["Al", 0.761, 0.9057, 0.9414], ["O", 0.3771, 0.0319, 0.7684], ["O", 0.3452, 0.7128, 0.4817], ["Y", 0.9667, 0.8801, 0.6938], ["O", 0.2289, 0.4614, 0.1286], ["O", 0.6086, 0.9755, 0.9116], ["O", 0.4344, 0.542, 0.232], ["O", 0.0638, 0.1455, 0.9902], ["Al", 0.3874, 0.6706, 0.1464], ["O", 0.0618, 0.5345, 0.9296], ["O", 0.4997, 0.2084, 0.4446], ["O", 0.8285, 0.3108, 0.6299], ["Al", 0.0057, 0.3816, 0.299], ["Al", 0.5188, 0.849, 0.9886], ["Al", 0.481, 0.331, 0.5413], ["O", 0.3894, 0.801, 0.2416], ["O", 0.5605, 0.9312, 0.6607], ["O", 0.5909, 0.3795, 0.6479], ["Y", 0.6281, 0.5732, 0.9382], ["O", 0.6056, 0.0458, 0.3006], ["O", 0.8338, 0.5416, 0.9777], ["O", 0.9417, 0.4178, 0.4501], ["O", 0.4731, 0.4799, 0.4834], ["Al", 0.6069, 0.5468, 0.6484]]}, "structure_after_r2scan": {"lattice_angstrom": [[11.28, -0.225, -0.066], [-0.225, 11.107, 0.029], [-0.066, 0.029, 10.937]], "sites_fractional": [["O", 0.5761, 0.7563, 0.8534], ["O", 0.1835, 0.5591, 0.556], ["O", 0.1974, 0.9758, 0.0981], ["O", 0.7312, 0.5716, 0.751], ["Al", 0.1438, 0.9907, 0.476], ["O", 0.7058, 0.3296, 0.8713], ["O", 0.5926, 0.257, 0.1768], ["Al", 0.7345, 0.3355, 0.2191], ["Y", 0.1405, 0.3383, 0.9829], ["Al", 0.2793, 0.7717, 0.3476], ["O", 0.0258, 0.7021, 0.0884], ["Al", 0.5317, 0.0511, 0.7789], ["Al", 0.1385, 0.5874, 0.1427], ["O", 0.6933, 0.3605, 0.381], ["Al", 0.8403, 0.3818, 0.9427], ["O", 0.7364, 0.7105, 0.3238], ["Al", 0.9536, 0.2583, 0.7126], ["Y", 0.6148, 0.5328, 0.3457], ["Al", 0.6941, 0.288, 0.7168], ["Al", 0.2327, 0.7096, 0.6113], ["O", 0.2073, 0.6459, 0.2847], ["O", 0.496, 0.1736, 0.8943], ["O", 0.3587, 0.8057, 0.6817], ["O", 0.9893, 0.7671, 0.8576], ["Al", 0.9617, 0.6417, 0.9464], ["Al", 0.2641, 0.9454, 0.6966], ["O", 0.874, 0.7294, 0.5888], ["O", 0.7691, 0.784, 0.0505], ["O", 0.0033, 0.5128, 0.2119], ["O", 0.1538, 0.9593, 0.8213], ["O", 0.2601, 0.6698, 0.0488], ["Al", 0.871, 0.0159, 0.4311], ["O", 0.8963, 0.0019, 0.2753], ["Y", 0.3057, 0.5114, 0.3976], ["Y", 0.652, 0.1677, 0.0081], ["O", 0.1521, 0.3764, 0.3956], ["Y", 0.4121, 0.3576, 0.8345], ["Al", 0.1223, 0.5359, 0.7859], ["O", 0.7846, 0.8785, 0.7843], ["O", 0.9565, 0.3254, 0.8588], ["O", 0.4933, 0.5456, 0.7678], ["O", 0.6016, 0.7258, 0.5908], ["O", 0.2208, 0.0722, 0.5922], ["O", 0.6337, 0.1444, 0.6953], ["Al", 0.8217, 0.304, 0.4557], ["Y", 0.6195, 0.0558, 0.5043], ["O", 0.2028, 0.9016, 0.3568], ["O", 0.9952, 0.9839, 0.5117], ["O", 0.9922, 0.519, 0.6792], ["O", 0.7968, 0.0288, 0.0405], ["Y", 0.94, 0.1426, 0.143], ["Y", 0.3224, 0.0815, 0.9539], ["Al", 0.6477, 0.819, 0.7276], ["Y", 0.1592, 0.8239, 0.9797], ["O", 0.7137, 0.4914, 0.1795], ["Y", 0.8531, 0.6308, 0.1791], ["O", 0.9649, 0.1013, 0.7423], ["O", 0.3887, 0.0629, 0.2338], ["O", 0.3612, 0.3038, 0.2679], ["O", 0.2428, 0.4463, 0.8261], ["Al", 0.2205, 0.2195, 0.6537], ["Al", 0.2377, 0.0132, 0.2443], ["O", 0.204, 0.1979, 0.8143], ["Al", 0.07, 0.4425, 0.5461], ["O", 0.5607, 0.9112, 0.1285], ["O", 0.3208, 0.2728, 0.0218], ["O", 0.0854, 0.3004, 0.6265], ["O", 0.0836, 0.2811, 0.1931], ["O", 0.7548, 0.9035, 0.4617], ["O", 0.3493, 0.3055, 0.6266], ["O", 0.4993, 0.6918, 0.0409], ["O", 0.3669, 0.8695, 0.9444], ["O", 0.8116, 0.2896, 0.0741], ["Al", 0.4923, 0.187, 0.2858], ["Al", 0.4663, 0.8165, 0.5613], ["Al", 0.8475, 0.5777, 0.6417], ["Al", 0.2064, 0.2653, 0.2937], ["O", 0.1595, 0.8513, 0.5935], ["O", 0.4809, 0.909, 0.4325], ["Al", 0.0811, 0.0969, 0.846], ["Y", 0.7336, 0.9055, 0.2198], ["O", 0.4757, 0.4532, 0.0017], ["Al", 0.3769, 0.3994, 0.1224], ["O", 0.1962, 0.6769, 0.7691], ["Al", 0.7487, 0.7403, 0.4873], ["O", 0.174, 0.1169, 0.3449], ["O", 0.8008, 0.1443, 0.4752], ["O", 0.8744, 0.2816, 0.2904], ["Al", 0.4829, 0.9388, 0.2679], ["Y", 0.3738, 0.6697, 0.8586], ["O", 0.7267, 0.5651, 0.5224], ["Al", 0.7581, 0.9068, 0.9414], ["O", 0.3776, 0.0365, 0.7614], ["O", 0.3444, 0.7116, 0.4811], ["Y", 0.9666, 0.88, 0.693], ["O", 0.2295, 0.4567, 0.1311], ["O", 0.6092, 0.9747, 0.9079], ["O", 0.4339, 0.5421, 0.2355], ["O", 0.0618, 0.14, 0.9931], ["Al", 0.3884, 0.6695, 0.1478], ["O", 0.0656, 0.5307, 0.9358], ["O", 0.5007, 0.208, 0.4475], ["O", 0.8268, 0.3131, 0.634], ["Al", 0.0063, 0.3818, 0.2999], ["Al", 0.5181, 0.848, 0.9854], ["Al", 0.4786, 0.3304, 0.5422], ["O", 0.3883, 0.8021, 0.2394], ["O", 0.5597, 0.9302, 0.6612], ["O", 0.5873, 0.3758, 0.6523], ["Y", 0.6305, 0.5752, 0.9418], ["O", 0.6062, 0.0519, 0.2989], ["O", 0.8368, 0.542, 0.9775], ["O", 0.9431, 0.4215, 0.4508], ["O", 0.48, 0.4839, 0.4893], ["Al", 0.6031, 0.5443, 0.6448]]}, "run_times": ["r²SCAN and HSE06 on the channel's crystal in our DFT code (8 atoms): 40 s on 16 vCPUs (AMD EPYC).", "melt and quench of the insulator on the channel with PET-MAD, 10 runs (239 atoms): 1,036 to 1,343 s each on 16 vCPUs (AMD EPYC).", "r²SCAN relaxation of the stack in our DFT code, 10 runs (239 atoms): 140 to 410 s each on 16 vCPUs (AMD EPYC, Intel Xeon).", "melt, quench and vibrations of the glass with PET-MAD, on its energy's gradient, 6 runs (115 atoms): 2,266 to 3,329 s each on 4 vCPUs (AMD EPYC, Intel Xeon).", "r²SCAN relaxation of the glass in our DFT code, 6 runs (115 atoms): 130 to 375 s each on 16 vCPUs (Intel Xeon).", "levels of the glass in our DFT code, once with HSE06 and twice with dielectric-dependent PBE0, 6 runs (115 atoms): 246 to 623 s each on 16 vCPUs (Intel Xeon)."]}